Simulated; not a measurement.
{"film": "Mo", "face": "Mo(321)", "precursor": "MoOCl4", "co_reactants": ["O2"], "about": "A calculated cycle of thermal atomic layer deposition (ALD), in growth on one face of the film itself, so it says nothing of nucleation on another material. Its values are calculated, and use a measurement only where they say so. The precursor and the process may never have been tried, and volatility wasn't calculated. * marks an adsorbed species, (g) a gas and (s) a solid. Formulas show which atoms are joined, and no multiple bonds.", "caveat": "In rev-vdW-DF2's tests of this slab with Cl, CO and an adatom, a finer k-mesh than the energies' moved an energy of adsorption by up to 0.02 eV (0.9%), a wider cell (where the site was the same) by 0.010 eV (0.5%), and more held layers by 0.007 eV (0.4%), where the percentages are of those energies' mean size.", "series": ["Thermal ALD on Mo(321) with O2, in which the metal's precursor changes", "Thermal ALD on Mo(321) from MoOCl4, in which the co-reactant changes", "Thermal ALD from MoOCl4 and O2, in which the film or its face changes"], "conditions": "MoOCl4 at 10 Pa for 2 s, then O2 at 100 Pa for 10 s, each followed by 5 s in vacuum.", "method": {"slab": "The slab was cut from the crystal at rev-vdW-DF2's lattice (a = 3.149 Å), and is 8.2 Å thick, with its lowest 45% of atoms held. It has narrow (110) terraces, between close-packed steps.", "dft": "Plane-wave PAW DFT in our DFT code. Each adsorbed fragment and each step was calculated alone on a slab about 11 to 14 Å wide. Learned potentials proposed poses and paths, and rev-vdW-DF2 gave the structures and the adsorbates' harmonic vibrations. r²SCAN+rVV10, optB88-vdW and RPBE are single points on those. optB88-vdW is close kin to rev-vdW-DF2, so their agreement shows little. RPBE has no dispersion, and can leave a molecule unbound on those structures, which acts as a false barrier to its landing, so its kinetics means little for bulky precursors.", "network": "The steps were listed by rule: the loss of each ligand, the scissions of small fragments, chosen transfers of H and of ligands, and the ways to volatile products. A step outside that list may be faster. A metal complex or silane that any of our cycles doses is taken only in the pose in which it lands, even where a step makes it on the face. Some have a form that is lower by 0.2 to about 2 eV, so such a step can be far too slow.", "rates": "Harmonic transition-state theory, on the adsorbates' own modes less a saddle's lowest, with those under 50 cm⁻¹ raised to that, and ideal gases with their full entropy. There's no tunnelling, and equivalent paths count once. Diffusion and a molecule's landing in its adsorbed state are assumed to have no barrier. An atom joins or leaves a solid, with no barrier, as a bare adatom. On a flat face a lone one usually lies well above the solid, so the last ligand may leave more easily at a real step or island. A metal atom can also do so with one of the face's O, as at a kink, and in a further run with one halogen. Either can give etching, which may or may not be real. Where DFT's layers of a compound film's own elements, or of Al or Zn, gather into islands, atoms also pass straight between those and the solids, which can speed etching as well as growth, though a step's values are a lone adatom's. Other atoms first have to leave theirs.", "simulation": "Our own mean-field rate equations, with 15 sites a nm² and nothing fitted to measurements, ran from the clean face for up to 100 cycles. Residues can go on building up for thousands, so even a growth that isn't marked as still changing may later fall, or stop. By-products never return, one with a metal, Si or B but no C or H leaves no faster than its vapour pressure in that functional allows (where it isn't also a reactant, and the calculated solids and 100 Pa of O2 can make it up; RPBE's is often many powers of ten above the others', and can give false etching), and the face keeps its structure. In a cycle, residues stay on top and block the face, and a solid that their chemical potentials favour is only noted. The precursor was also run by itself, on the steps that all its cycles on this face share, and once more with its metal's carbides, nitrides, oxides and phosphides free to grow and one atomic layer of the film within reach. Any carbon of its own can also become graphite, with no barrier, in a third such run, and in no other. In those three its own O, and its N except on a nitride, are crowded as its other fragments are. No other solid has a surface of its own, so the model can miss the growth of an oxide that ends a real window. The cycles ended sooner only where they repeated exactly, or were very slow to integrate. Any others are marked as still changing if their deposit varied by over 5% plus 0.005 atoms a nm² in the last 30, unless they swing. A swing's mean can depend on the time steps. Bare foreign adatoms that are under 1e-20 a site name no solid, unless the face also holds islands of them, or bare carbon chains.", "crowding": "A fragment's binding weakens as in DFT's layers of it, or of one with the same two or more atoms other than H, and steeply beyond the densest, which a small cell can make too sharp for a large ligand. Any other, and NH3, is raised by the layer's spreading pressure times its van der Waals footprint, and if it's volatile by at most its binding. Any attraction in DFT's layers is left out, unless single atoms gather into islands. A gas with a calculated vapour pressure counts as volatile above 1e-4 Pa, a sharp switch that can itself start or stop the growth. Only this cycle's own layers lend their curves, so another cycle on this face may crowd the same fragment differently. A molecule that may lie on top of the layer takes almost no room, so one that evaporates slowly can pile up past a layer. A metal complex's saddle is raised as its reactants are, and any other by the mean of its two sides. There are no hydrogen bonds between unlike species, so NH3 and H2O are hindered too much. In 5678 of our rev-vdW-DF2 calculations of a fragment or a saddle in a layer of another, made after this rule was chosen, the mean rise was 0.52 eV, and 0.80 eV by this rule, whose mean error was 0.50 eV (77% of the rises' mean size). 40% of those layers were of O, CO, Cl or F, and 75% on pure metals. A full layer can jam, since a step's products need their whole size in it, which can give a false lack of growth. Growth can be very sensitive to those sizes: making one residue 7% smaller cut one cycle's a hundredfold, and giving fragments that differ only in H their own sizes, in place of one, moved some onsets by over 200 K, in several functionals alike. The model also assumes that H crowds only H, that bare metal atoms crowd only each other, that a co-reactant's own O, N, halogen, Si, B, Al or Zn species crowd only each other (but for O beside a halide or oxide precursor), and that all the rest crowd each other. In DFT's layers those groups do crowd each other. The assumption stands in for a real layer's defects and for reactions on top of it, so the groups' amounts can add up to more than a real face holds. One further run has a single group."}, "checks_against_measurements": ["This model missed our pass mark against published processes (70% of each outcome right, and temperatures within 50 K, better than guessing their median and 75% in order). So did an earlier version, whose cases guided its changes. It ran at its own doses, on flat faces, and is fitted to no case, but wasn't built blind to any. Growth counted, self-limited or not, at any temperature that the paper tried, unless one foreign solid stayed favoured. The figures are rev-vdW-DF2's. Its new cases are too few for a pass. Of 6 processes that grew the metal, it grew it in 3, but all of those are just old cases with one more dose. In 6 that grew an oxide or a nitride, it grew no metal, but nothing else either. For 7 precursors, its temperatures of decomposition were a mean 219 K from the published ones (42% of the absolute temperature; +162 K with its sign), or 120 K (23%; +40 K) if their carbon can become graphite, against 85 K for guessing their median. Many of the published ones are only upper bounds, and one is disputed. On the old cases, which are no test of the changes, it grew the metal in 19 of the 24 that did (RPBE in 4, and rev-vdW-DF2 in 2 if every adsorbate crowds every other), and wrongly in 3 of the 11 that didn't. It was off by 78 K (16%; +58 K) in 18 lowest reported temperatures of growth, against 47 K for guessing, and by 267 K (50%; +255 K) in 8 of decomposition, or 126 K (24%; +37 K) with graphite, against 86 K. Temperatures outside 50 to 650 °C count as those ends, and without graphite 9 of the 15 precursors didn't decompose below 650 °C. Most of the processes that grew the metal burn the ligands of Ru, Rh or Ir, and none confirms the model's growth from a chloride, or of a silicide or an aluminide.", "The model also missed our pass mark on published processes for Co, Cu, Ni, Pt, W and four nitrides, with no silicide or aluminide among them. They were listed beforehand, but the model was then changed after runs on closely related cycles, and a few weren't calculated. In rev-vdW-DF2 it grew the metal in 13 of 15 that did (7 if every adsorbate crowds every other, and 4 in RPBE), though two of those were only a Cu precursor's own decomposition. The count stayed at 13 until more of nitrogen's steps were added, which made it 14, but that came after these results had been seen, so the gain is no test. It grew the metal in just 2 of 12 more that had been set aside as poorer tests. It grew a conducting nitride in 2 of 10 that did, and only from 450 °C. Of 28 that gave an oxide, another nitride or nothing, it wrongly grew the conductor in 11 (4 with that crowding), and nothing in 14. With O₂ or O₃ as the only co-reactant, all 12 processes of Co, Cu, Ni and W really gave oxides, but it gave the metal in 7. It was off by a mean 122 K (23% of the absolute temperature; +89 K with its sign) in 11 lowest reported temperatures of growth, most of all on the nitrides, against 79 K for guessing their median. In 11 temperatures of decomposition, many only bounds and none on Cu or Ni, it was off by 264 K (51%; +264 K), or 135 K (26%; +84 K) with graphite, against 66 K. Those figures count as 650 °C the 2 that didn't grow below that, and the 7 that didn't decompose (1 with graphite).", "Against the tabulated enthalpies of 26 whole reactions of 12 precursors (halides, carbonyls and RuO₄), for each molecule of precursor, the mean absolute error was 1.57 eV (47% of the mean size) in rev-vdW-DF2, 1.59 (47%) in r²SCAN+rVV10, 1.94 (57%) in optB88-vdW and 1.76 (52%) in RPBE. Every one was too far uphill in every method, so the methods' spread doesn't show this error. VASP repeated three of them in all but RPBE, and was a further 0.05 to 0.36 eV uphill (2% to 13% of the error). In rev-vdW-DF2, 93 differences between them of over 0.3 eV (5.1 on average) were 15% off, and 95% had the right sign. So rev-vdW-DF2 missed our pass mark (0.5 eV and 15%). For 3 that burn two precursors' ligands, the mean absolute error was 5.53 eV (8.9% of the mean size) in rev-vdW-DF2, 4.46 (7.1%) in r²SCAN+rVV10, 5.67 (9.1%) in optB88-vdW and 4.88 (7.8%) in RPBE. So rev-vdW-DF2 missed our pass mark (the same).", "Against 15 barriers of small molecules on Ru, Rh, Ir and NiAl, derived from measurements (three are those of functionals that match molecular beams, one of them RPBE), the mean absolute error was 0.41 eV (46% of the mean size) in rev-vdW-DF2, 0.50 (55%) in r²SCAN+rVV10, 0.35 (39%) in optB88-vdW and 0.16 (18%) in RPBE. On average rev-vdW-DF2 put the 7 from the gas 0.56 eV (77%) too low, the 5 splittings on the surface 0.29 eV (31%) too low and the 3 recombinations 0.28 eV (22%) too high. In rev-vdW-DF2, 29 differences between them of over 0.2 eV (0.87 on average) were 58% off, and 86% had the right sign. So rev-vdW-DF2 missed our pass mark (0.2 eV and 25%, with differences under 50% off and 85% right in sign). RPBE met it. Trends between faces are barely tested. No measured case had a halogen, a precursor or a large ligand, or was on Mo or a silicide.", "Against 9 binding energies of H, O and small molecules on Ru, Rh and Ir, derived from measurements, the mean absolute error was 0.33 eV (29% of the mean size) in rev-vdW-DF2, 0.49 (43%) in r²SCAN+rVV10, 0.33 (29%) in optB88-vdW and 0.29 (25%) in RPBE. In rev-vdW-DF2, all of them were too strong. RPBE's error is mostly that of NH₃ and two alkanes, which it binds too weakly or not at all. In rev-vdW-DF2, 7 differences between them of over 0.2 eV (0.61 on average) were 25% off, and 100% had the right sign. So rev-vdW-DF2 missed our pass mark (0.2 eV and 25%, with differences under 50% off and 85% right in sign). Trends between faces are barely tested. No measured case had a halogen, a precursor or a large ligand, or was on Mo or a compound."], "this_network": {"fragments": 18, "steps": {"with a saddle": 14, "with no saddle on their lowest proposed path": 5, "with an estimated top": 1, "dropped, since a fragment of theirs falls apart by itself": 1}, "layers": 2}, "how_steps_are_given": "Each functional's list is the reaction energy and the barrier (electronic, in eV), and log10 of the rate constant per second at 200, 300 and 400 °C. All are for the bare face, and count from reactants that lie apart, so crowding changes them. A rate is the constant times each reactant's coverage, and a landing's is for one site at its dose's pressure. The bonds and the prefactor are rev-vdW-DF2's, and the prefactor goes with the electronic barrier at 300 °C. The lists of fastest steps rank only scissions, chosen transfers and desorption, and not additions or most other reverse steps, which may be faster.", "cycle": {"simulation": "rev-vdW-DF2's at 400 °C", "outcome": "no growth of Mo, with solid MoO2 favoured", "route": "A closed route for one unit of film, which doesn't run at any useful rate. It's pieced together from the commonest steps in any of that simulation's cycles, with a preference for taking up a co-reactant and for ordinary by-products. On balance this route takes up no O2.", "net": {"reaction": "MoOCl4(g) → Mo(s) + 2 Cl2(g) + 1/2 O2(g)", "electronic energy, and free energy at 200, 300 and 400 °C with each gas at 1 bar, in eV": {"rev-vdW-DF2": [6.66, 5.67, 5.48, 5.29], "r²SCAN+rVV10": [7.02, 6.03, 5.84, 5.65], "optB88-vdW": [6.89, 5.9, 5.7, 5.51], "RPBE": [6.66, 5.67, 5.48, 5.29]}, "agreement": "The functionals agree on the sign at 300 °C, where they differ by up to 0.36 eV, or 6% of its mean size.", "by_other_methods": {"about": "Enthalpy at 298 K, partly from measurement. The gases and the solid's free atoms are in each method, in Gaussians, with rev-vdW-DF2's vibrations. The atoms condense by their elements' measured enthalpies of sublimation (CRC Handbook, 2000), and a compound forms from its elements in rev-vdW-DF2. It has no spin–orbit coupling, whose lowering of a heavy atom would put deposition further downhill. No rate or simulation uses it. Against the tabulated enthalpies of 12 reductions of gaseous halides and oxides by H₂, the mean absolute error was 0.46 eV (20% of the mean size) in ωB97M-V, 0.55 (23%) in ωB97M(2) and 0.35 (15%) in CCSD(T). So ωB97M-V missed our pass mark (0.5 eV and 15%). On the 26 reactions by which the slabs' methods were checked, the mean absolute error was 0.72 eV (21% of the mean size) in ωB97M-V, 0.85 (25%) in ωB97M(2) and 0.32 (9.4%) in CCSD(T). On the 3 that burn ligands, the mean absolute error was 1.68 eV (2.7% of the mean size) in ωB97M-V, 1.68 (2.7%) in ωB97M(2) and 0.32 (2.1%) in CCSD(T) (on the 1 that gave a value). No scored case had Rh or Ir.", "enthalpy_at_25_°C_eV": {"CCSD(T)": 5.56, "ωB97M-V": 5.08, "ωB97M(2)": 6.05}}}, "doses": [{"dose": "MoOCl4", "sum": "MoOCl4(g) → Mo(s) + 2 Cl2(g) + O*", "steps": [{"step": "MoOCl4(g) → MoOCl4*", "rev-vdW-DF2": [-6.87, 0.0, 3.7, 3.7, 3.6], "r²SCAN+rVV10": [-7.59, 0.0, 3.7, 3.7, 3.6], "optB88-vdW": [-6.79, 0.0, 3.7, 3.7, 3.6], "RPBE": [-4.65, 0.0, 3.7, 3.7, 3.6]}, {"step": "MoOCl4* → MoOCl3* + Cl*, with no saddle by assumption", "note": "Many starts of MoOCl4* fell apart as they relaxed on the learned potential PET-MAD, so the simulation lets it split and rejoin with no saddle, beside any path that has one. DFT didn't test that.", "reaction_energy_eV": {"rev-vdW-DF2": -1.63, "r²SCAN+rVV10": -1.78, "optB88-vdW": -1.64, "RPBE": -1.75}}, {"step": "MoOCl3* → MoOCl* + 2 Cl*, with no saddle by assumption", "note": "Many starts of MoOCl3* fell apart as they relaxed on the learned potential PET-MAD, so the simulation lets it split and rejoin with no saddle, beside any path that has one. DFT didn't test that.", "reaction_energy_eV": {"rev-vdW-DF2": -1.45, "r²SCAN+rVV10": -1.51, "optB88-vdW": -1.47, "RPBE": -1.83}}, {"step": "MoOCl* → MoO* + Cl*", "rev-vdW-DF2": [-0.42, 0.11, 11.3, 11.5, 11.7], "r²SCAN+rVV10": [-0.52, 0.06, 11.9, 12.0, 12.0], "optB88-vdW": [-0.42, 0.13, 11.1, 11.4, 11.5], "RPBE": [-0.53, 0.13, 11.1, 11.3, 11.5], "bonds_at_the_saddle": "Mo–Cl 2.94 Å", "log10_prefactor": 12.5}, {"step": "MoO* → Mo(s) + O*, as at a kink, with no saddle by assumption", "reaction_energy_eV": {"rev-vdW-DF2": -0.34, "r²SCAN+rVV10": -0.37, "optB88-vdW": -0.3, "RPBE": -0.28}}, {"step": "2 Cl* → Cl2(g)", "times": "2", "note": "No minimum was found for Cl2*, whose pieces stand for it.", "rev-vdW-DF2": [6.57, 6.57, -53.7, -41.7, -33.2], "r²SCAN+rVV10": [7.18, 7.18, -60.2, -47.0, -37.8], "optB88-vdW": [6.62, 6.62, -54.3, -42.1, -33.6], "RPBE": [5.96, 5.96, -47.2, -36.3, -28.6], "log10_prefactor": 16.1}]}, {"dose": "O2", "sum": "O* → 1/2 O2(g)", "steps": [{"step": "2 O* → O2*, with no saddle by assumption", "times": "1/2", "note": "Many starts of O2* fell apart as they relaxed on the learned potential PET-MAD, so the simulation lets it split and rejoin with no saddle, beside any path that has one. DFT didn't test that.", "reaction_energy_eV": {"rev-vdW-DF2": 4.68, "r²SCAN+rVV10": 4.94, "optB88-vdW": 4.68, "RPBE": 4.44}}, {"step": "O2* → O2(g)", "times": "1/2", "rev-vdW-DF2": [3.82, 3.82, -23.7, -16.7, -11.8], "r²SCAN+rVV10": [3.92, 3.92, -24.7, -17.6, -12.6], "optB88-vdW": [3.86, 3.86, -24.1, -17.1, -12.1], "RPBE": [3.13, 3.13, -16.4, -10.7, -6.7], "log10_prefactor": 16.9}]}]}, "competing_reactions": {"fastest_steps_of_each_reactant_and_ligand": {"MoOCl4*": [{"step": "MoOCl4* → MoOCl3* + Cl*", "note": "In DFT further bonds parted beyond its top.", "rev-vdW-DF2": [-1.63, 0.08, 12.0, 12.1, 12.2], "r²SCAN+rVV10": [-1.78, 0.06, 12.2, 12.3, 12.4], "optB88-vdW": [-1.64, 0.08, 12.0, 12.1, 12.2], "RPBE": [-1.75, 0.05, 12.2, 12.3, 12.4], "bonds_at_the_saddle": "Mo–Cl 2.98 Å", "log10_prefactor": 12.8}, {"step": "MoOCl4* → MoCl4* + O*", "note": "Its top isn't a converged saddle, but is held where a learned potential's was. In DFT further bonds parted beyond its top.", "rev-vdW-DF2": [-0.59, 0.28, 9.6, 10.1, 10.5], "r²SCAN+rVV10": [-0.71, 0.32, 9.2, 9.8, 10.2], "optB88-vdW": [-0.64, 0.26, 9.8, 10.2, 10.6], "RPBE": [-0.64, 0.18, 10.7, 11.0, 11.2], "log10_prefactor": 12.6}, {"step": "MoOCl4* → MoOCl4(g)", "rev-vdW-DF2": [6.87, 6.87, -54.7, -42.1, -33.3], "r²SCAN+rVV10": [7.59, 7.59, -62.4, -48.5, -38.7], "optB88-vdW": [6.79, 6.79, -53.9, -41.4, -32.7], "RPBE": [4.65, 4.65, -31.1, -22.6, -16.7], "log10_prefactor": 18.3}], "O2*": [{"step": "O2* → 2 O*", "note": "Its lowest proposed path had no saddle. Any further barrier is the height of a pose on that path over the lowest one.", "rev-vdW-DF2": [-4.68, 0.0, 13.0, 13.1, 13.1], "r²SCAN+rVV10": [-4.94, 0.0, 13.0, 13.1, 13.1], "optB88-vdW": [-4.68, 0.0, 13.0, 13.1, 13.1], "RPBE": [-4.44, 0.0, 13.0, 13.1, 13.1], "log10_prefactor": 13.1}, {"step": "O2* → O2(g)", "values": "as above"}]}, "the_precursor_alone": {"about": "One dose and purge of the precursor on the clean face at 400 °C, in rev-vdW-DF2's simulation.", "gases_given_off_less_taken_up_per_nm2": {"MoOCl4(g)": -270, "MoOCl3(g)": 250, "Cl2(g)": 130, "MoCl4(g)": 17, "MoO2Cl2(g)": 0.084}, "left_on_each_nm2": {"O*": 19}, "doubt": "For its gases to leave at 400 °C, the model's crowding has to weaken their binding: MoOCl3's by at least 3.7 eV, Cl2's by at least 4.3 eV and MoCl4's by at least 3.4 eV. On a real face they may stay, or react in another way.", "one_of_its_routes": "MoOCl4(g) → MoOCl3(g) + 1/2 Cl2(g)", "steps": [{"step": "MoOCl4(g) → MoOCl4*", "values": "as above"}, {"step": "MoOCl4* → MoOCl3* + Cl*, with no saddle by assumption", "values": "as above"}, {"step": "MoOCl3* → MoOCl3(g)", "rev-vdW-DF2": [6.45, 6.45, -48.6, -36.8, -28.6], "r²SCAN+rVV10": [6.96, 6.96, -54.1, -41.3, -32.4], "optB88-vdW": [6.35, 6.35, -47.6, -36.0, -27.8], "RPBE": [4.37, 4.37, -26.4, -18.5, -13.0], "log10_prefactor": 19.9}, {"step": "2 Cl* → Cl2(g)", "times": "1/2", "values": "as above"}]}, "by_thermodynamics": {"about": "Each reactant's most favourable overall reaction by itself or with the film, whatever its rate, among the calculated solids and this network's gases, by rev-vdW-DF2's free energy at 300 °C.", "MoOCl4": {"reaction": "3/2 Mo(s) + MoOCl4(g) → 2 MoCl2(s) + 1/2 MoO2(s)", "electronic energy, and free energy at 200, 300 and 400 °C with each gas at 1 bar, in eV": {"rev-vdW-DF2": [-2.94, -1.76, -1.53, -1.3], "r²SCAN+rVV10": [-3.42, -2.24, -2.01, -1.78], "optB88-vdW": [-3.24, -2.06, -1.83, -1.6], "RPBE": [-1.34, -0.16, 0.08, 0.31]}, "agreement": "The functionals disagree on the sign at 300 °C, where they differ by up to 2.09 eV, or 153% of its mean size."}, "O2": {"reaction": "Mo(s) + O2(g) → MoO2(s)", "electronic energy, and free energy at 200, 300 and 400 °C with each gas at 1 bar, in eV": {"rev-vdW-DF2": [-6.27, -5.32, -5.13, -4.94], "r²SCAN+rVV10": [-6.48, -5.53, -5.34, -5.15], "optB88-vdW": [-6.56, -5.61, -5.42, -5.23], "RPBE": [-5.19, -4.23, -4.04, -3.86]}, "agreement": "The functionals agree on the sign at 300 °C, where they differ by up to 1.38 eV, or 28% of its mean size."}}, "decomposition_in_the_gas": {"method": "Single points in Gaussian bases in our DFT code, on PBE0-D3(BJ) structures, for the single steps that a search with the learned potential OrbMol-v2 found likeliest. Saddles have transition-state theory's rates, and bonds that break without one a ceiling, from rejoining at every collision. The rates are for 10 Pa of the vapour in 100 Pa of N2, and are forward ones alone, so less is lost where the products rejoin. Surfaces, chains and routes of several steps aren't counted, and can be far faster. Against 5 measured rates of silanes' and aluminium alkyls' eliminations at high pressure, the rates were off by a mean factor of 18.1 in ωB97M-V, 19.8 in PBE0-D3(BJ) and 86.0 in r²SCAN-D4. As free-energy barriers, in ωB97M-V, 8 differences between them of over 0.2 eV (0.68 on average) were 29% off, and 100% had the right sign. So ωB97M-V missed our pass mark (tenfold, with differences under 50% off and 85% right in sign). No transition metal's rate was checked, nor the slowing at low pressure. These rates aren't in the simulation.", "MoOCl4": {"fastest_at_400_°C": "MoOCl4 → MoOCl3 + Cl", "log10 of a ceiling on the calculated channels' forward rate per second at 200, 300 and 400 °C": {"ωB97M-V": [-3.8, -0.9, 1.0], "PBE0-D3(BJ)": [-5.6, -2.3, -0.1], "r²SCAN-D4": [-8.2, -4.3, -1.8], "ωB97M(2)": [-5.7, -2.4, -0.2], "CCSD(T)": [-4.7, -1.6, 0.4]}}, "O2": {"fastest_at_400_°C": "O2 → 2 O", "log10 of a ceiling on the calculated channels' forward rate per second at 200, 300 and 400 °C": {"ωB97M-V": [-48.3, -38.7, -32.0], "PBE0-D3(BJ)": [-49.1, -39.4, -32.5], "r²SCAN-D4": [-51.4, -41.2, -34.1], "ωB97M(2)": [-47.9, -38.4, -31.7], "CCSD(T)": [-45.8, -36.6, -30.2]}}}}, "simulated_growth": {"about": "Simulated every 25 °C. Growth is the metal's atoms a nm² in the last cycle, and counts from 0.15. It's unlimited, as in chemical vapour deposition, if it's over 30 or if a dose of the precursor by itself still deposits over a quarter as much after 200 to 1,900 s of it, on the shared steps, which lack any traps or routes that this cycle's add. That deposit may then still be changing, by tenfold or more. What one reactant deposits otherwise is named at about that share, and etching is a net loss of the metal. Such rates assume an endless supply of gas. Self-limited growth needn't be saturated, since the cycle may clear the residues that stop a reactant by itself. A window is where growth is self-limited, the metal's share of the deposit is within 9 at.% of the film's, the precursor doesn't go on depositing with its residues, and no foreign solid is named. One is named only if it's favoured at the end of every dose (in unlimited growth, of the precursor's), among the elements and the incomplete set of compounds, nearly all binary, that were calculated. The face also has to hold over one atom a nm² of each of its foreign elements, even if only in whole ligands, so a solid may be favoured within a window too. Of several, the one that gains most for each of its atoms is named, though another may be more stable. All four functionals put every checked deposition from a halide, a carbonyl or RuO4 too far uphill, by about half of its enthalpy's mean size, so a lack of growth, or etching, may be false even where they agree.", "doubt": "In the model all sites are alike, and each fragment and top has the best place that was found, so on this face every site can act as the step's edge, and the terraces have no paths of their own. Near or below the simulated amounts of O*, DFT's layers rebuild the face or react, so their saturation is unsure, and a real face may go on reacting.", "rev-vdW-DF2": {"outcomes": {"50 to 650 °C": "no growth of Mo, with solid MoO2 favoured"}, "°C": [100, 150, 200, 250, 300, 350, 400], "Mo in a cycle": [0, 0, 0, 0, 0, 0, 0], "Mo from the precursor alone": [0, 0, 0, 0, 0, 0, 0], "at_400_°C_where_the_cycles_give_no_growth": {"left_on_each_nm2": {"O*": 22}}}, "r²SCAN+rVV10": {"outcomes": {"50 to 650 °C": "no growth of Mo, with solid MoO2 favoured"}, "°C": [100, 150, 200, 250, 300, 350, 400], "Mo in a cycle": [0, 0, 0, 0, 0, 0, 0], "Mo from the precursor alone": [0, 0, 0, 0, 0, 0, 0], "at_400_°C_where_the_cycles_give_no_growth": {"left_on_each_nm2": {"O*": 22}}}, "optB88-vdW": {"outcomes": {"50 to 650 °C": "no growth of Mo, with solid MoO2 favoured"}, "°C": [100, 150, 200, 250, 300, 350, 400], "Mo in a cycle": [0, 0, 0, 0, 0, 0, 0], "Mo from the precursor alone": [0, 0, 0, 0, 0, 0, 0], "at_400_°C_where_the_cycles_give_no_growth": {"left_on_each_nm2": {"O*": 22}}}, "RPBE": {"outcomes": {"50 to 625 °C": "no growth of Mo, with solid Mo4O11 favoured", "650 °C": "etching, with solid Mo4O11 favoured"}, "°C": [100, 150, 200, 250, 300, 350, 400], "Mo in a cycle": [0, 0, 0, 0, 0, 0, 0], "Mo from the precursor alone": [0, 0, 0, 0, 0, -33000, -32000], "at_400_°C_where_the_cycles_give_no_growth": {"left_on_each_nm2": {"O*": 22}}}, "rev-vdW-DF2, if every adsorbate crowds every other": {"50 to 650 °C": "no growth of Mo, with solid MoO2 favoured"}, "rev-vdW-DF2, if a metal atom can join or leave the film with one halogen, as at a kink": {"50 to 650 °C": "no growth of Mo, with solid MoO2 favoured"}}, "one_simulated_cycle": {"about": "Cycle 3 of rev-vdW-DF2's simulation at 400 °C, on each nm². Only the largest amounts are given.", "doses": [{"dose": "MoOCl4", "gases_given_off_less_taken_up": {"O2(g)": 0.0058}, "left_after_its_purge": {"O*": 22}}, {"dose": "O2", "gases_given_off_less_taken_up": {"O2(g)": -0.0058}, "left_after_its_purge": {"O*": 22}}]}, "simulated_window_up_to_400_°C": {"rev-vdW-DF2": "none", "r²SCAN+rVV10": "none", "optB88-vdW": "none", "RPBE": "none", "agreement": "No functional has one.", "rev-vdW-DF2, if every adsorbate crowds every other": "none", "rev-vdW-DF2, if a metal atom can join or leave the film with one halogen, as at a kink": "none"}}